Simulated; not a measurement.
{"formula": "NiAs2O6", "space_group": "P-31m", "property": "electric field gradients and quadrupole couplings", "method": {"name": "r²SCAN+U (U = 2.4 eV on Ni)", "program": "our DFT code", "known_error": "In our tests on 74 crystals, none a known magnet or with a U, 83 quadrupole couplings lay typically 10% from the measured ones, but small ones can be far off, and in four salts with nearly degenerate d orbitals Fe's Mössbauer splittings were mostly 1.6 to 3 times too large."}, "notes": ["The gradients are for atoms at rest. Vzz is the tensor's principal value of largest size. A coupling is the size of eQVzz/h, for the isotope's tabulated quadrupole moment Q (Stone, IAEA, INDC(NDS)-0833, 2021).", "The gradient at Ni is less sure than the known error says. In our repeats of gradients over 0.3 × 10²¹ V/m² that passed our other checks, our DFT code's and VASP's sizes differed by over a quarter at 17 of 48 sites of Ni and 12 of 44 of Ir, against 4% of all others.", "The gradients are those of the magnetic state, whose order, uneven filling of the orbitals or slight distortion can give a site a gradient or an asymmetry that the structure's symmetry forbids. Where it makes a site's atoms differ, the largest is given. An NQR line leaves out the hyperfine field of that order, which would split it.", "The remaining notes are on the crystal's structure and ground state.", "In our tests on oxides of divalent Mn or Ni, the gap in r²SCAN with a U was mostly too narrow, by up to 1.8 eV.", "r²SCAN+U can choose the wrong magnetic order, or give one to a crystal that really has none."], "structure": {"cell": {"a": 4.774, "c": 4.449}, "sites": [["Ni", "1a", 0, 0, 0], ["As", "2d", "1/3", "2/3", 0.5], ["O", "6k", 0.3621, 0, 0.2737]], "relaxed_in": "r²SCAN+U (U = 2.4 eV on Ni)", "starting_structure": "a calculated one from the Materials Project"}, "values": {"sites": {"Ni": {"Vzz_1e21_V_per_m2": -0.62, "asymmetry": 0.0, "isotope": "61Ni", "quadrupole_coupling_size_MHz": 2.41, "highest_NQR_line_MHz": 1.21}, "As": {"Vzz_1e21_V_per_m2": 2.17, "asymmetry": 0.0, "Vzz_axis": "along c", "isotope": "75As", "quadrupole_coupling_size_MHz": 16.3, "highest_NQR_line_MHz": 8.15}, "O": {"Vzz_1e21_V_per_m2": -13.7, "asymmetry": 0.42, "isotope": "17O", "quadrupole_coupling_size_MHz": 8.51, "highest_NQR_line_MHz": 2.47}}}, "ground_state": {"method": "r²SCAN+U", "program": "our DFT code", "energy_above_hull_meV_per_atom": 0, "magnetic_order": "antiferromagnetic"}, "notes_on_the_results": {"notes": ["By Löwdin's projections, As's p orbital along the axis of Vzz holds 0.65 electrons, and the two across it 0.66 each on average. These counts move charge from anions to cations, so they compare only between sites with like neighbours, and to about 0.03 electron. So small an imbalance says little about the gradient."]}, "run_times": {"this_property": ["Our DFT code, r²SCAN+U single point with electric field gradients (18 atoms, 320 k-points, spin-polarised): 9 s on 16 vCPUs (AMD EPYC).", "Our DFT code, r²SCAN+U single point (18 atoms, 320 k-points, spin-polarised): 9 s on 16 vCPUs (AMD EPYC).", "Together these used 4.8 vCPU-minutes."]}}